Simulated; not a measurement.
{"material": "amorphous Hf₇₀Lu₃₀ oxynitride with 50% N", "nominal_atomic_percent": {"Hf": 28.23, "Lu": 12.1, "N": 29.84, "O": 29.84}, "how_its_cells_were_made": "The learned potential PET-MAD-S 1.6 cooled 6 melts of about 101 atoms (starting temperature 4400 to 4500 K) at 98 to 300 K/ps, with its pressure corrected to DFT's, to 45% of their starting temperature, and then to 300 K in a few ps. VASP, in r²SCAN+rVV10 without spin, then relaxed each glass's atoms and volume at 0 K. Springs kept the hot anions from pairing. So fast a quench leaves more disorder than a real glass has, and the composition may really crystallise or unmix.", "cell": "Number 1 of 6. One cell's values scatter about the glass's.", "atoms_in_the_cell": {"Hf": 28, "Lu": 12, "N": 30, "O": 29}, "structure": {"method": "A learned potential's quench, last relaxed in r²SCAN+rVV10 by our DFT code.", "cubic_cell_side_angstrom": 10.946, "positions_angstrom": {"Hf": [[4.99, 0.04, 3.1], [1.49, 7.03, 10.94], [7.1, 7.6, 8.53], [0.8, 4.27, 7.79], [6.22, 10.43, 9.31], [10.68, 1.37, 6.52], [0.85, 1.51, 9.69], [0.21, 7.28, 2.78], [8.83, 10.09, 3.47], [1.02, 10.32, 3.74], [8.2, 10.93, 0.71], [8.57, 4.41, 6.37], [2.85, 4.17, 10.48], [7.2, 1.47, 6.58], [6.36, 8.23, 2.86], [3.34, 0.82, 7.91], [2.97, 2.37, 4.98], [0.01, 7.2, 8.17], [5.22, 2.06, 10.77], [0.92, 4.85, 4.64], [2.53, 1.46, 1.9], [1.62, 9.54, 6.62], [0.32, 9.96, 0.5], [3.23, 8.13, 3.2], [10.37, 4.39, 0.35], [6.14, 9.57, 5.64], [8.77, 2.11, 9.2], [6.96, 4.56, 9.34]], "Lu": [[3.62, 4.78, 2.75], [9.65, 9.89, 8.59], [4.18, 3.9, 7.46], [8.89, 7.73, 0.23], [9.33, 7.49, 5.48], [3.6, 9.89, 0.23], [5.59, 6.14, 5.49], [8.13, 5.19, 2.85], [3.91, 7.91, 8.01], [6.04, 2.96, 4.09], [4.88, 6.94, 0.01], [10.22, 2.21, 3.34]], "N": [[2.95, 10.49, 2.72], [10.44, 8.79, 3.97], [1.94, 0.36, 0.04], [3.08, 5.77, 0.75], [10.53, 6.33, 0.98], [4.19, 1.94, 3.45], [4.86, 9.15, 4.2], [4.47, 0.65, 9.55], [1.55, 8.52, 1.66], [4.93, 4.0, 9.73], [1.05, 5.52, 9.44], [10.03, 0.61, 10.31], [5.39, 8.61, 9.5], [7.09, 1.29, 10.4], [7.65, 8.71, 4.59], [7.34, 3.06, 7.84], [8.92, 0.73, 7.37], [10.59, 2.72, 8.24], [1.74, 3.34, 3.46], [10.5, 5.58, 6.76], [8.71, 3.97, 10.2], [0.1, 8.51, 9.98], [4.31, 1.9, 6.55], [9.01, 7.75, 8.07], [9.55, 9.45, 1.52], [7.68, 5.55, 5.01], [6.84, 10.05, 2.16], [7.94, 9.44, 9.97], [1.15, 0.35, 7.86], [1.96, 6.34, 3.62]], "O": [[0.6, 0.81, 2.34], [8.7, 1.01, 2.43], [6.95, 6.44, 10.22], [4.67, 0.65, 1.17], [1.04, 3.13, 0.13], [6.4, 0.56, 4.76], [10.66, 8.94, 6.78], [4.79, 6.62, 3.48], [10.11, 0.39, 4.66], [9.62, 3.8, 2.08], [7.62, 7.0, 1.89], [10.18, 5.89, 3.96], [6.27, 4.17, 2.48], [2.13, 8.95, 4.79], [6.38, 10.68, 7.38], [3.6, 3.02, 0.97], [1.85, 7.77, 7.48], [10.51, 3.15, 5.42], [4.63, 8.35, 1.54], [2.48, 2.92, 8.69], [3.58, 9.9, 7.18], [4.61, 4.22, 5.05], [5.92, 7.95, 6.83], [1.67, 0.72, 5.27], [2.14, 4.05, 6.22], [7.26, 5.65, 7.68], [7.94, 2.75, 5.18], [4.32, 5.97, 7.29], [3.06, 7.97, 10.06]]}}, "density": {"method": "The volume that VASP's r²SCAN+rVV10 gave after the learned potential's quench.", "known_error": "It was 4% from the measured density (root mean square) in 45 oxide glasses and dense films.", "g_per_cm3": 10.1}, "thermal_conductivity": {"method": "Calculated by the harmonic theory of Allen and Feldman, in r²SCAN+rVV10 without spin, by our plane-wave PAW DFT code. That relaxed the cell's atoms again at its volume, to 0.003 eV/Å, and found its force constants by perturbation theory, at 500 eV and Γ. They were interpolated to 4×4×4 wavevectors, with the long-ranged forces of the Born charges. A mode's diffusivity sums its couplings to the others by the heat flux, and we gave that sum's delta function a Gaussian's standard deviation of 1.1 meV, which is four spacings of the lower half of the modes. The modes have Bose–Einstein statistics, and the structure is frozen at every temperature. Anharmonicity, the long free paths of sound waves, any electrons' heat and a film's interfaces are left out.", "known_error": "It usually reads low, and it failed its check on films. For about 55 bulk oxide glasses at room temperature, it gave a median 0.8 of the measured value, and 0.65 to 1.1 for eight in ten. About a quarter of those were measured as diffusivities, which we multiplied by our own heat capacities. For 19 oxide and nitride films the median was 0.8 too, but that range was 0.5 to 1.6, and it predicted the changes between one laboratory's films no better than assuming none. In–Zn and In–Ga–Zn oxides read 0.45 to 0.75, and no oxide of Hf or Zr could be checked. Other temperatures are nearly unchecked, and the cold values can be much lower still, as Si₃N₄'s was at 100 K.", "at_300_k_w_per_m_k": 0.793, "along_x_y_and_z_at_300_k_w_per_m_k": [0.77, 0.852, 0.757], "by_temperature_w_per_m_k": {"100 K": 0.416, "150 K": 0.553, "200 K": 0.659, "250 K": 0.737, "300 K": 0.793, "400 K": 0.863, "500 K": 0.902, "600 K": 0.926}}, "dielectric_response": {"method": "Perturbation theory in r²SCAN+rVV10 by our DFT code, on a shifted 2×2×2 mesh, with the ions' part from the harmonic modes at Γ. One soft mode can dominate that part in a cell.", "known_error": "These weren't themselves checked against measurements. In 356 oxide cells both constants were a median 2% above those of a method in VASP, whose static constant erred by about 25% against measured oxides. That one was 1.6 to 1.8 times too high for five of nine films with much La or Zr, and only 0.4 to 0.6 of the four highest measured constants, those of Nb₂O₅, SrTa₂O₆, LaLuO₃ and a bismuth borate.", "electronic_dielectric_constant": 5.98, "static_dielectric_constant": 24.4, "mean_born_charges_e": {"Hf": 4.72, "Lu": 3.7, "N": -3.3, "O": -2.68}}, "notes_on_the_results": {"remarks": ["2 of the 6 melts showed Bragg peaks at first, and ended amorphous only when cooled again, faster."]}, "run_times": ["r²SCAN+rVV10 relaxation, perturbation theory with a field and Allen–Feldman sums in our DFT code (99 atoms): 1,058 s on 16 vCPUs (AMD EPYC)."]}